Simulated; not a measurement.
{"formula": "SrPtGe", "space_group": "I4_1md", "property": "optical response and colour of a metal", "method": {"name": "r²SCAN", "program": "dft", "known_error": "In our tests on 21 metals, its reflectance near 633 nm missed the measured one by 4 percentage points in the median, but by 19 to 28 in copper, TiN and AuAl₂, and in an earlier test by 38 in VN."}, "notes": ["The spectrum is that of independent particles, without local fields or spin–orbit coupling. The free electrons' damping isn't calculated, but taken as 0.1 eV. The transitions between bands are smeared by 0.1 eV, and their lifetimes, which would smooth peaks and dips, are left out.", "A reflectance is a flat surface's at normal incidence, and the colour is that of its mirror reflection in daylight. They and ε are means over polarisations. The film is free-standing and has that mean ε, and the sunlight is AM1.5G. The sphere is far smaller than the wavelength, and a value for a range is a mean over photon energy. The dip is the lowest clear local minimum from 390 to 750 nm, and its place is only rough.", "The lowest plasmon is taken as the first energy at which ε₁ rises through zero with an ε₂ under 2, or under 5 if that zero is sharp. The strongest peak of energy loss can lie far higher. Over 8 eV ε₁ often grazes zero, so the plasmon can be many eV wide, and another zero could have counted. Its energy hasn't been tested against measurement."], "structure": {"cell": {"a": 4.482, "c": 14.186}, "sites": [["Sr", "4a", 0, 0, 0], ["Pt", "4a", 0, 0, 0.4104], ["Ge", "4a", 0, 0, 0.583]], "relaxed_in": "r²SCAN", "starting_structure": "a calculated one from the Alexandria database"}, "values": {"unscreened_plasma_energy_of_free_electrons_eV": 2.37, "polarisation_of_plasmon_and_onset": "none, as they are those of the mean ε", "lowest_plasmon_eV": 12.93, "interband_onset_eV": null, "reflectance_percent": {"450 nm": 48, "550 nm": 43, "633 nm": 47, "650 nm": 48}, "permittivity_at_633_nm": {"ε1": -4.0, "ε2": 10}, "dip_in_reflectance": {"wavelength_nm": 570, "reflectance_percent": 43}, "interband_ε2": {"0.5 eV": 43, "0.75 eV": 53, "1 eV": 49, "1.25 eV": 30, "1.5 eV": 20, "2 eV": 9.7, "3 eV": 6.8, "5 eV": 5.2}, "plasmonic_quality_−ε1/ε2_at_633_nm": 0.39, "colour_CIELAB": {"L*": 72, "a*": 3, "b*": -3, "C*": 4}, "sunlight_absorbed_by_an_opaque_piece_percent": 47, "daylight_through_a_10_nm_film_percent": 42, "width_of_hyperbolic_range_eV": 0.0, "absorption_of_a_small_sphere_in_water_um2_per_um3": {"400 to 700 nm": 19, "700 to 1350 nm": 8.1}, "mean_interband_ε2_from_800_to_2500_nm": 40}, "ground_state": {"method": "r²SCAN", "program": "dft", "energy_above_hull_meV_per_atom": 47, "magnetic_order": "none"}, "notes_on_the_results": {"notes": ["The free electrons' plasma energy is 2.37 eV (2.3 across c and 2.4 along c). The mean ε₁ first rises through zero at 0.30 eV, but with an ε₂ of 28 that is too damped to count as a plasmon. The lowest zero that is sharp, or has little loss, is the plasmon at 12.93 eV.", "Up to 8 eV, the mean ε₂ of the transitions between bands has a local peak of 52 at 0.8 eV. It is already over 1 at 0.3 eV, the lowest energy that is looked at, so no onset is given. A clear window, in which it stays under 1 just above the plasmon, is looked for only where the plasmon lies under 5 eV.", "At 633 nm, by axis, ε is 2.2 + 7.6i across c and −16 + 16i along c. Depending on the polarisation, it reflects 33% across c and 74% along c, a contrast of 41 points.", "The absorption of a small sphere of it in water has no strong, clear peak between 0.5 and 5 eV, but rises to 69 μm² per μm³ by 5 eV. The sphere's plasmon needs ε₁ near −3.5 and a small ε₂.", "From 1.67 eV to 4.62 eV, ε₁ is negative for one polarisation and positive for another, and that is the widest of several such stretches. But to count as hyperbolic it has to be larger in size than ε₂ in both, and no such range is 0.05 eV wide. Within that stretch it comes nearest at 2.24 eV, where ε is 4.7 + 7.7i across c and −10 + 12i along c.", "The remaining notes are on the crystal's structure and ground state.", "The crystal lies 47 meV per atom above another structure of this formula, one from the Materials Project in space group P2_13."]}, "run_times": {"this_property": ["r²SCAN single point with independent-particle optics (6 atoms, 400 k-points, 200-point k-mesh for the optics, 105 bands, k·p interpolation between the k-points): 37 s on 4 vCPUs (AMD EPYC)."]}}